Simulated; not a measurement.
{"formula": "GeSe1.5S0.5", "space_group": "Fdd2", "property": "random alloy", "of": {"alloy": "Ge(Se1-xSx)2", "x": 0.25}, "method": {"name": "r²SCAN+rVV10 on a special quasirandom cell of 72 atoms, at 0 K and without the entropy of mixing; the gap is HSE06's without spin–orbit coupling, self-consistent on one k-point, plus what a dense mesh adds in the end members, and with degenerate band edges averaged", "program": "The DFT code, and icet 4.0 for the arrangement", "known_error": "In our tests on 150 semiconductors to which it gave 1 to 4 eV, HSE06 missed the measured gap by 0.3 eV on average, and was up to about 1 eV too narrow in ionic ones; in 15 alloys, mostly of tetrahedral semiconductors, its bowing was 0.2 eV off on average."}, "notes": ["A point with no name holds a band edge of an end member, and in the alloy may lie on a valley's slope.", "The distances are means over each shared site's 2 nearest atoms.", "S is spread evenly over 3 kinds of site, though real atoms may prefer one.", "The formation energy is relative to diamond Ge, trigonal Se and orthorhombic S₈.", "Coordinates of k are in the reciprocal axes of the conventional cell."], "structure": {"cell": {"a": 12.24, "b": 23.392, "c": 7.087}, "sites": [["Ge", "8a", 0, 0, 0], ["Ge", "16b", 0.1247, 0.1379, -0.0157], [{"Se": 0.75, "S": 0.25}, "16b", 0.0494, 0.0743, 0.2035], [{"Se": 0.75, "S": 0.25}, "16b", 0.0588, 0.1288, 0.6771], [{"Se": 0.75, "S": 0.25}, "16b", 0.0881, 0.2299, 0.0888]], "relaxed_in": "r²SCAN+rVV10", "starting_structure": "one between the relaxed GeSe2 and GeS2, both begun in the structure of GeSe2, which is a calculated one from the Materials Project"}, "values": {"band_gap_eV": 2.62, "band_gap_with_spin_orbit_eV": 2.62, "gap_type": "indirect", "valence_top_at": "near k = (1, 0.87, 0.2)", "conduction_bottom_at": "near k = (0, 0.28, 0.13)", "least_direct_gap_eV": 2.77, "gaps_to_the_conduction_edge_at_other_points_eV": {"near k = (0, 0, 0.29)": 2.67, "zone-boundary point k = (0, 1, 0)": 2.77}, "bowing_at_this_x_eV": 0.68, "end_members_gaps_in_this_structure_eV": {"GeSe2": 2.48, "GeS2": 3.55}, "mixing_energy_meV_per_atom": 2.7, "interaction_parameter_eV_per_shared_site": 0.021, "formation_energy_eV_per_atom": -0.313, "density_g_per_cm3": 4.07, "volume_Å3_per_atom": 28.18, "volume_above_vegards_law_percent": 0.0, "mean_nearest_neighbour_distances_Å": {"Ge–Se": 2.36, "Ge–S": 2.24}}, "ground_state": {"method": "r²SCAN+rVV10", "program": "dft", "energy_above_hull_meV_per_atom": 12}, "notes_on_the_results": {"notes": ["Among measured and predicted phases the hull is of GeSe2 (I-42d) and GeS2 (I-42d), and lies 9 meV per atom below the end members in this structure, from which the mixing energy is taken.", "The structure is the supercell's average, in GeSe2's symmetry, and the atoms lie up to 0.24 Å from its sites. A learned potential took the relaxation's first steps, and DFT finished it.", "Another structure of this formula, one from OQMD in space group Cm, whose strongest bonds, judged by their lengths, form chains, lies 30 meV per atom above the crystal."]}, "run_times": {"this_property": ["r²SCAN+rVV10 single point, 3 runs (18 atoms): from 27 s (15 k-points, spin-polarised) to 43 s (81 k-points) on 4 vCPUs, summing to 99 s.", "r²SCAN+rVV10 relaxation, 3 runs (18 atoms, 15 k-points): from 26 s to 51 s (both of those: 6 steps) on 4 vCPUs, summing to 1.8 min.", "r²SCAN+rVV10 single point with band energies, 4 runs (18 atoms, 21 k-points): from 32 s (bands at 28 k-points) to 70 s (bands at 24 k-points) on 4 vCPUs, summing to 3.5 min.", "The learned potential PET-MAD, first guess at the structure, which DFT may not use (18 atoms): 15 s on 4 vCPUs (Intel Xeon).", "r²SCAN+rVV10 single point, 4 runs (18 atoms): from 15 s (24 k-points, spin-polarised) to 39 s (32 k-points) on 4 vCPUs (AMD EPYC), summing to 95 s.", "r²SCAN+rVV10 single point (18 atoms, 96 k-points): 11 s on 16 vCPUs (Intel Xeon).", "r²SCAN+rVV10 relaxation, 2 runs (6 steps): 12 s (18 atoms, 20 k-points) and 2.0 min (72 atoms, 2×2×2 k-mesh) on 16 vCPUs (Intel Xeon).", "r²SCAN+rVV10 relaxation (18 atoms, 15 k-points, 5 steps): 35 s on 4 vCPUs (Intel Xeon).", "r²SCAN+rVV10 single point with band energies, 4 runs: from 8 s (18 atoms, 20 k-points, bands at 20 k-points) to 64 s (72 atoms, 1 k-point, bands at 8 k-points) on 16 vCPUs (Intel Xeon), summing to 2.2 min.", "r²SCAN+rVV10 single point with band energies, 2 runs (18 atoms, 4 k-points, bands at 5 k-points): 22 to 23 s each on 4 vCPUs (Intel Xeon).", "The learned potential PET-MAD, relaxations of the shaken end members, with the choice of their supercell (72 atoms): 50 s on 4 vCPUs (Intel Xeon).", "HSE06 single point with band energies, 4 runs (18 atoms, bands at 5 k-points): from 26 s (20 k-points) to 1.9 min (4 k-points) on 16 vCPUs (Intel Xeon), summing to 4.0 min.", "icet and the learned potential PET-MAD, search for a special quasirandom structure, and its relaxation to start DFT from (72 atoms): 58 s on 4 vCPUs (Intel Xeon).", "r²SCAN+rVV10+SOC single point with band energies, 2 runs (18 atoms, 4 k-points, bands at 5 k-points): 17 to 20 s each on 16 vCPUs (Intel Xeon).", "HSE06 single point with unfolded bands (72 atoms, 1 k-point, bands at 5 k-points): 69 min on 16 vCPUs (Intel Xeon).", "Together these used 22 vCPU-hours.", "Its runs, timed or not, include those on its pure end members."]}}